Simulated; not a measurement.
{"what": "the Mo 3d XPS line, atom by atom", "series": ["the Mo 3d line in this stack, by the atom's bonds and depth, with typical atoms of the commonest and the most unlike bondings"], "stack": "amorphous Al₂O₃ on monolayer MoS₂", "model": "The clean cell has 210 atoms and is 12.7 × 11.0 Å in the plane. It repeats 6 Å of monolayer MoS₂ and 13 Å of amorphous Al₂O₃, with no vacuum. The periodic stack alternates unstrained monolayer MoS₂ with amorphous Al₂O₃, whose outermost O atoms are 11 Å apart, across van der Waals gaps. The oxide's faces have 2.9 hydroxyl groups per nm². The oxide was melted and quenched alone, between flat walls, on the learned potential NEP89, and then annealed on the learned potential PET-MAD, while a restraint kept the film from polarising along the normal. This one was chosen from 8 that r²SCAN+rVV10 relaxed, by their energies, gaps, built-in fields and odd coordinations. r²SCAN+rVV10 aged it by keeping whichever of 168 local disturbances lowered it, and relaxed its atoms and its period. It is one model of many possible local structures. The disorder of so small a cell leaves a built-in field of about 0.4 V/nm in the film, in HSE06, which shifts its levels with depth.", "method": "XPS binding energies by ΔSCF in VASP 6.6.1, with plane waves to 420 eV and PAW potentials, in the screened hybrid HSE06, the meta-GGA r²SCAN and the GGA PBEsol, each self-consistent. A binding energy is the total energy with one core electron taken from one atom, less the ground state's, with the atoms held. The valence electrons relax about the hole. The hole is spherical and has no spin, and the other core electrons are frozen, so there are no multiplets, spin–orbit splittings, satellites or widths. The structures were relaxed beforehand in our DFT code's HSE06 with D3(BJ). The runs have the one k-point (¼, ¼, ¼). The electron leaves the cell, and the hole's periodic images are removed by this study's own solution of Komsa and Pasquarello's model, with the layers' calculated optical permittivities. That leaves a lone hole at its nearest interface, with the thick layer on each side going on for ever, and with any layer of under 8.5 Å between them as it is. No layer has free carriers. That model has 0.9 Å of vacuum on each side of the monolayer, which best fitted the calculated potential about holes in such stacks. The PAW files are Al_GW, H, Mo_sv, O and S_GW. VASP's warning from BRMIX comes once, as a charged cell's run starts from neutral atoms' densities, and is harmless there. Where mixing didn't settle, a run went on by direct minimisation, and any error from FEXCP is that first try's.", "known_errors": "Against measurements, this study's HSE06 values (r²SCAN's at metals) were off on average by 0.32 eV (28.4%) in 55 shifts of atoms at interfaces or defects (with the right sign in 50 of the 51 of 0.3 eV or more), 0.33 eV (12.1%) in 16 shifts between layers (with the right sign in 16 of the 16 of 0.3 eV or more) and 0.42 eV (42% of a typical shift of 1 eV) in 38 lines counted from another element's or from a metal's Fermi level. Our marks are 25% with nine right signs in ten for each of the first two groups, and 0.5 eV for the third. By those, the first misses. Without GeO₂'s values, whose miss led us to change Ge's PAW file, the first group was 0.29 eV (26.6%) off, and the first misses. 49 more measured values have no calculated one. A measured peak's assignment to a bonding is itself often inferred, and some were measured on another shell, as Ga's and Ge's 3d. As a test of the frozen core, HSE06's shifts between gas molecules were set against all-electron ΔSCF in PySCF: Mo 3d was, in one shift, 0.33 eV (7%) too large. In r²SCAN, a cell of twice the area moved six shifts in three clean stacks by up to 0.04 eV (4% of a shift of 1 eV), and a 4 × 4 mesh of k-points by up to 0.01. A shift between two layers includes this model's interface dipole. Its error can only be judged from the band offsets, which have the functional's own error too. In our DFT code's HSE06 its barrier for holes from MoS₂ into amorphous Al₂O₃, as a mean over its interfaces, is 2.48 eV (75%) under one laboratory's measurement, which was probably on sapphire.", "conventions": "A shift is positive where the binding energy is higher, and counts from a layer's mean line in the clean stack: Mo 3d from that of the monolayer MoS₂. A mean line is that of the layer's regular inner atoms, with their mean initial state and the mean screening of up to three of them. A shift's initial-state part is that of the core's Kohn–Sham level in the ground state, and its final-state part is the rest, which comes from how the hole is screened. Each binding energy is calculated as a difference from the same line in a gas, and put on an absolute scale by the measured Mo 3d₅/₂ at 233.9 eV in Mo(C₅H₅)₂H₂ (as given in Wiebelhaus, Inorg. Chem.). A shift uses no measured value. The valence edge of monolayer MoS₂ is the lone sheet's, at the layer's middle in the clean stack, in each functional's own bands, and a crystal's includes spin–orbit coupling. Its distance from this cell's last filled level is our DFT code's, with r²SCAN's for PBEsol. A measurement from the Fermi level is higher by that level's height over the edge. An IAO charge is an atom's charge in our DFT code's intrinsic atomic orbitals, in HSE06, without the hole. Atoms keep their numbers in the clean stack. A depth counts from the plane that divides two layers, which an interface's own atoms can lie on either side of. Interface 1 is monolayer MoS₂ under amorphous Al₂O₃. Interface 2 is monolayer MoS₂ over amorphous Al₂O₃.", "mean_lines": [{"line": "Mo 3d", "layer": "monolayer MoS₂", "inner_atoms": 16, "of_which_a_hole_counts_in_the_mean": 1, "shift_eV": "the zero", "Mo 3d₅/₂ binding energy from the valence edge of monolayer MoS₂, eV": {"HSE06": 228.38, "r²SCAN": 228.5, "PBEsol": 228.49}, "standard_deviation_of_their_initial_state_shifts_in_PBEsol_eV": 0.02, "slope_of_the_layer's_initial_state_shifts_along_z_in_PBEsol_eV_per_nm": -0.02, "part of the line that is screening by the other layers, in the continuum model, eV": 0.15}], "atoms_with_a_hole": [{"atom": "Mo35", "place": "3.1 Å into the monolayer MoS₂ from interface 1", "bonds_angstrom": {"S22": 2.39, "S25": 2.39, "S24": 2.391, "S21": 2.392, "S37": 2.392, "S36": 2.393}, "iao_charge": 0.41, "Mo 3d shift, eV": {"HSE06": 0.01, "r²SCAN": 0.01, "PBEsol": 0.01}, "parts_of_PBEsol's_shift_eV": {"initial_state": 0.01, "final_state": 0.0}}], "PBEsol's initial-state shifts of all the Mo atoms, with no hole": [{"layer": "monolayer MoS₂", "bonded_to": "six S", "atoms": 16, "mean_eV": 0.0, "range_eV": [-0.03, 0.03]}], "median minutes for one hole on 32 CPUs, with each functional starting from the last one's orbitals": {"PBEsol": 2.9, "r²SCAN": 5.3, "HSE06": 27.4}, "run_times": ["single points of the ground state in VASP, in PBEsol, then r²SCAN, then HSE06 (210 atoms): 1,316 s on 32 vCPUs (AMD EPYC).", "single points with a core hole in VASP, in PBEsol, then r²SCAN, then HSE06 (210 atoms): 2,136 s on 32 vCPUs (Intel Xeon)."]}